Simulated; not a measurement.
{"formula": "BaCo2(PO4)2", "space_group": "R-3", "property": "refractive index and optical absorption", "method": {"name": "r²SCAN+U by independent particles, moved to HSE06's gap, without excitons, local fields, phonons or spin–orbit coupling", "program": "dft", "known_error": "We have no test on magnets, and in our tests on 54 other crystals with direct gaps over 1.2 eV, it missed the refractive index measured below the gap by 3% on average."}, "notes": ["In a magnet one shift for all transitions is crude, and those within an ion's own shell, which colour many such crystals, are missing.", "The onsets share the error of HSE06's gap. In our tests on 44 magnetic insulators of 3d metals, HSE06 missed the measured gap, mostly an edge of absorption, by 0.7 eV on average, and was usually too wide.", "Coordinates of k are in the reciprocal axes of the conventional cell.", "The remaining notes are on the crystal's structure and ground state.", "In our tests on oxides, the gap in r²SCAN with a U missed measured ones by 0.5 eV on average, and was about as often too wide as too narrow.", "r²SCAN+U can choose the wrong magnetic order, or give one to a crystal that really has none."], "caution": "Some of these results are doubtful; see the notes after them.", "values": {"refractive_index_at_long_wavelengths": 1.75, "electronic_permittivity": 3.05, "refractive_index_at_589_nm": 1.77, "refractive_index_at_589_nm_by_polarisation": {"across c": 1.77, "along c": 1.76}, "birefringence_at_long_wavelengths": 0.01, "birefringence_at_589_nm": 0.01, "abbe_number": 53, "onset_of_direct_absorption_at_1_per_μm_eV": 4.29, "onset_above_band_gap_eV": 0.34, "onset_of_direct_absorption_at_10_per_μm_eV": 5.68, "direct_absorption_at_589_nm_per_μm": 0, "efficiency_of_an_ideal_solar_cell_0.5_μm_thick_by_direct_absorption_percent": 0.0}, "structure": {"cell": {"a": 4.86, "c": 23.267}, "sites": [["Ba", "3a", 0, 0, 0], ["Co", "6c", 0, 0, 0.1703], ["P", "6c", 0, 0, 0.4256], ["O", "6c", 0, 0, 0.3605], ["O", "18f", 0.0116, 0.309, 0.5526]], "relaxed_in": "r²SCAN+U (U = 2.3 eV on Co)", "starting_structure": "a calculated one from the Materials Project"}, "ground_state": {"method": "r²SCAN+U", "program": "dft", "energy_above_hull_meV_per_atom": 0, "magnetic_order": "ferromagnetic", "kind_of_order_is_decided_in_this_method": false}, "notes_on_the_results": {"notes": ["Those differ slightly, which adds to the error of any difference between the runs, and can by itself fail a check.", "Every transition is moved up by 1.14 eV, which makes the least direct gap 4.29 eV, as in HSE06. The band gap in HSE06 is 3.95 eV, and without phonons nothing is absorbed between the two.", "The transition across r²SCAN+U's least direct gap, at a point near k = (0.29, 0.29, 0), is weak: its Kane energy 2|p|²/m is 0.02 eV, as a mean over polarisations (0.03 across c and 0.00 along c). No transition at that point up to 3.0 eV higher has a mean Kane energy of 1 eV.", "Some polarisation reaches 1 per μm at 4.29 eV, and each has done so by 4.88 eV. But they don't all reach it at once until 5.06 eV. By axis, it is first reached at 4.29 eV across c and 4.87 eV along c.", "Up to 11 eV, the mean ε₂, smoothed by 0.1 eV, has a peak of 0.81 at 5.8 eV.", "The remaining notes are on the crystal's structure and ground state.", "The crystal's relaxation began in space group P-1 with 13 atoms in the primitive cell, and ended within 0.03 Å of the higher symmetry of space group R-3.", "The magnetic order is undecided, since the lowest states are too close to rank with confidence."]}, "run_times": {"this_property": ["HSE06 single point with band energies (13 atoms, 49 k-points, bands at 4 k-points, spin-polarised): 2.6 min on 16 vCPUs (AMD EPYC).", "PBEsol+U single point (13 atoms, 25 k-points, spin-polarised): 7 s on 4 vCPUs (AMD EPYC).", "PBEsol+U search for the lowest filling of the orbitals (13 atoms, 25 k-points, spin-polarised, light settings): 2.0 min on 4 vCPUs (AMD EPYC).", "PBEsol+U single point, 3 runs (13 atoms, 25 k-points, spin-polarised): 8 to 28 s each on 4 vCPUs (AMD EPYC), summing to 56 s.", "HSE06 single point with band energies (13 atoms, 49 k-points, bands at 4 k-points, spin-polarised): 34 s on 16 vCPUs (AMD EPYC).", "r²SCAN+U single point with independent-particle optics (13 atoms, 256 k-points, 106 bands, k·p interpolation between the k-points, spin-polarised): 38 s on 16 vCPUs (AMD EPYC).", "r²SCAN+U single point with independent-particle optics (13 atoms, 256 k-points, 1 k-point for the optics, 36 empty bands, spin-polarised): 25 s on 16 vCPUs (AMD EPYC).", "Together these used 80 vCPU-minutes."]}}